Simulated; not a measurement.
{"formula": "CaCeGeO5", "space_group": "C2/c", "property": "relaxed structure and formation energy", "method": {"name": "r²SCAN", "program": "dft", "known_error": "On oxides and halides in our tests, it missed measured formation enthalpies by 0.07 eV per atom and volumes by 1% on average. Its competing phases and elements may have used any of our builds. Put on one zero, their energies agreed within 0.13 meV per atom in nine of ten, but about one magnetic run in fifty ended in another state."}, "notes": ["A learned potential took the relaxation's first steps, and DFT finished it. No distortion of lower symmetry was looked for, except any that an order of spins or orbitals brings, so the crystal may be unstable against one.", "The hull is built from a list of measured and predicted phases of these elements, in the same method. Most of those were relaxed by a learned potential and then loosely by DFT, which in a few left the potential's cell as it was.", "A label such as O1 counts that element's sites, in the structure's order.", "The formation energy is relative to fcc Ca, fcc Ce, diamond Ge and O₂ molecules.", "Our list of phases has no other structure of this formula, so none was compared.", "The gap in r²SCAN is typically 20 to 30% too narrow, by our tests."], "structure": {"cell": {"a": 6.909, "b": 9.438, "c": 7.694, "beta": 110.45}, "sites": [["Ca", "4e", 0, 0.3422, 0.25], ["Ce", "4a", 0, 0, 0], ["Ge", "4e", 0, 0.6785, 0.25], ["O", "4e", 0, 0.0999, 0.25], ["O", "8f", 0.1324, 0.2104, 0.6453], ["O", "8f", 0.1595, 0.4391, 0.9165]], "relaxed_in": "r²SCAN", "before_relaxation": {"source": "a calculated one from the Alexandria database", "space_group": "C2/c", "cell": {"a": 7.007, "b": 9.502, "c": 7.796, "beta": 111.07}, "sites": [["Ca", "4e", 0, 0.34, 0.25], ["Ce", "4a", 0, 0, 0], ["Ge", "4e", 0, 0.6777, 0.25], ["O", "4e", 0, 0.0975, 0.25], ["O", "8f", 0.1289, 0.2116, 0.6422], ["O", "8f", 0.1622, 0.4415, 0.9145]]}}, "values": {"formation_energy_eV_per_atom": -2.876, "energy_above_hull_meV_per_atom": 103, "cohesive_energy_eV_per_atom": 5.89, "band_gap_eV": 2.54, "gap_is_direct": true, "least_direct_gap_eV": 2.54, "density_g_per_cm3": 4.7, "volume_Å3_per_atom": 14.69, "magnetic_order": "none", "dimensions_of_bonding": 3, "is_polar": false, "nearest_neighbours_Å": {"Ge–O": 1.76, "Ce–O": 2.14, "Ca–O": 2.29}, "neighbours": {"Ca": "9 O (5 at 2.29 to 2.48 and 4 at 3.11 to 3.26 Å) and 1 Ge at 3.17 Å", "Ce": "6 O (2 at 2.14, 2 at 2.29 and 2 at 2.31 Å) [CeO₆ octahedron, angles 83 to 97°]", "Ge": "4 O at 1.76 Å [GeO₄ tetrahedron, angles 102 to 115°]", "O1": "2 Ce at 2.14 Å and 1 Ca at 2.29 Å", "O2": "1 Ge at 1.76 Å, 1 Ce at 2.31 Å and 2 Ca at 2.43 and 3.11 Å", "O3": "1 Ge at 1.76 Å, 1 Ce at 2.29 Å and 2 Ca at 2.48 and 3.26 Å"}, "shortest_distances_of_other_pairs_Å": {"Ce–Ge": 3.59, "Ca–Ce": 3.63, "Ce–Ce": 3.85}, "lowest_mixture_of_other_formulas": [{"formula": "CaGeO3", "space_group": "I4_1/a", "share_of_atoms": 0.625, "formation_energy_eV_per_atom": -2.536, "structure_is_from": "the Materials Project"}, {"formula": "CeO2", "space_group": "Fm-3m", "share_of_atoms": 0.375, "formation_energy_eV_per_atom": -3.718, "structure_is_from": "the Materials Project"}], "energy_above_that_mixture_meV_per_atom": 103}, "notes_on_the_results": {"notes": ["Through its 9 O, Ca shares edges with 4 Ca, 4 Ce and 3 Ge, and corners with 2 Ce and 2 Ge. Through its 6 O, Ce shares edges with 4 Ca, and corners with 2 Ca, 2 Ce (Ce–O–Ce 128°) and 4 Ge. Through its 4 O, Ge shares edges with 3 Ca, and corners with 2 Ca and 4 Ce.", "No moments survive from a start with parallel spins.", "The band gap is direct, at Γ. The conduction bands are as low at the zone-boundary point k = (0.5, 0.5, 0), to within 0.01 eV. Here k is in the reciprocal axes of the conventional cell."]}, "run_times": {"relaxation_and_ground_state": ["The learned potential PET-MAD, first guess at the structure, which DFT may not use (16 atoms): 14 s on 4 vCPUs (AMD EPYC).", "r²SCAN single point (16 atoms, 45 k-points, spin-polarised): 32 s on 4 vCPUs (Intel Xeon).", "r²SCAN single point (16 atoms, 160 k-points): 5 s on 16 vCPUs (AMD EPYC).", "r²SCAN relaxation (16 atoms, 45 k-points, 5 steps): 6 s on 16 vCPUs (AMD EPYC).", "r²SCAN single point with band energies (16 atoms, 45 k-points, bands at 109 k-points): 8 s on 16 vCPUs (AMD EPYC).", "r²SCAN single point with band energies (16 atoms, 45 k-points, bands at 43 k-points): 34 s on 4 vCPUs (Intel Xeon).", "Together these used 10 vCPU-minutes."]}}